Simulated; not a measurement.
{"formula": "SrCaCr(PO4)2", "space_group": "P-1", "property": "altermagnetism and spin splitting", "method": {"name": "r²SCAN+U (U = 1 eV on Cr)", "program": "dft", "known_error": "Its classing of a given order agreed with a second analysis for all 137 antiferromagnets in our tests, so it is as sure as the calculated order and structure."}, "notes": ["The remaining notes are on the crystal's structure and ground state.", "In our tests on oxides, the gap in r²SCAN with a U missed measured ones by 0.5 eV on average, and was about as often too wide as too narrow.", "r²SCAN+U can choose the wrong magnetic order, or give one to a crystal that really has none."], "values": {"is_altermagnet": false, "largest_spin_moment_within_a_sphere_μB": 2.99}, "structure": {"cell": {"a": 5.87, "b": 6.677, "c": 9.322, "alpha": 107.83, "beta": 105.42, "gamma": 95.33}, "sites": [["Sr", "2i", 0.1939, 0.1989, 0.4257], ["Ca", "2i", 0.4665, 0.5813, 0.8282], ["Cr", "2i", 0.1373, 0.8469, 0.037], ["P", "2i", 0.131, 0.5914, 0.2738], ["P", "2i", 0.3622, 0.0273, 0.7886], ["O", "2i", 0.1086, 0.4063, 0.117], ["O", "2i", 0.0704, 0.4552, 0.658], ["O", "2i", 0.1859, 0.9081, 0.8465], ["O", "2i", 0.1184, 0.8, 0.2374], ["O", "2i", 0.2413, 1.0032, 0.6181], ["O", "2i", 0.381, 0.5931, 0.3827], ["O", "2i", 0.4152, 0.0883, 0.1961], ["O", "2i", 0.4594, 0.2632, 0.8994]], "relaxed_in": "r²SCAN+U (U = 1 eV on Cr)", "starting_structure": "a calculated one from the Materials Project"}, "ground_state": {"method": "r²SCAN+U", "program": "dft", "energy_above_hull_meV_per_atom": 34, "magnetic_order": "antiferromagnetic"}, "notes_on_the_results": {"notes": ["In the calculated order, spins are opposed in all of the Cr–Cr pairs at 2.85 Å. The real crystal's pattern can be another.", "It isn't an altermagnet, since an inversion takes one spin's atoms to the other's, which makes the two spins' bands the same at every k-point. None of the orders that were searched is one."]}}